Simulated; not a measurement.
{"material": "amorphous Zn₅₃Sn₃₈Ga₉ oxide", "nominal_atomic_percent": {"Ga": 3.71, "O": 58.76, "Sn": 15.67, "Zn": 21.86}, "how_its_cells_were_made": "The learned potential PET-MAD-S 1.6 cooled 6 melts of about 101 atoms (starting temperature 3300 to 4100 K) at 72 to 220 K/ps, with its pressure corrected to DFT's, to 45% of their starting temperature, and then to 300 K in a few ps. VASP, in r²SCAN+rVV10 without spin, then relaxed each glass's atoms and volume at 0 K. Springs kept the hot anions from pairing. So fast a quench leaves more disorder than a real glass has, and the composition may really crystallise or unmix.", "cell": "Number 3 of 6. One cell's values scatter about the glass's.", "atoms_in_the_cell": {"Ga": 4, "O": 58, "Sn": 15, "Zn": 22}, "structure": {"method": "A learned potential's quench, last relaxed in r²SCAN+rVV10 by our DFT code.", "cubic_cell_side_angstrom": 10.636, "positions_angstrom": {"Ga": [[1.63, 9.39, 1.43], [8.76, 0.34, 0.12], [4.69, 0.14, 1.82], [1.32, 8.64, 7.7]], "O": [[7.95, 10.19, 5.51], [5.53, 7.46, 4.09], [5.97, 6.72, 1.37], [4.9, 9.41, 6.22], [9.03, 4.89, 2.37], [2.75, 9.36, 3.74], [0.91, 2.53, 7.99], [0.26, 10.39, 4.65], [5.71, 1.77, 1.4], [1.88, 1.5, 10.29], [5.77, 1.2, 6.95], [1.02, 5.2, 3.24], [9.18, 2.17, 4.1], [9.11, 4.73, 8.0], [0.84, 0.28, 2.03], [2.98, 6.56, 0.57], [0.94, 4.56, 9.74], [1.27, 5.45, 6.39], [2.37, 10.09, 8.32], [1.4, 2.95, 4.53], [7.1, 5.07, 3.91], [3.81, 2.11, 8.49], [4.17, 4.54, 3.7], [2.02, 8.38, 6.05], [4.84, 9.53, 8.89], [8.81, 9.14, 10.55], [3.46, 4.07, 6.32], [2.98, 0.99, 6.01], [3.34, 9.83, 0.99], [8.26, 7.88, 2.77], [3.74, 4.83, 9.12], [10.58, 7.27, 8.21], [10.01, 7.36, 5.05], [2.56, 7.33, 8.55], [10.26, 6.4, 0.41], [0.7, 8.08, 2.41], [8.59, 3.36, 10.39], [0.16, 2.94, 1.72], [8.67, 2.0, 6.97], [9.84, 1.14, 9.54], [2.69, 6.79, 4.12], [7.19, 0.86, 9.76], [5.96, 6.65, 9.05], [7.45, 9.17, 8.07], [8.5, 0.55, 1.89], [6.45, 2.13, 4.39], [3.04, 3.49, 0.94], [9.4, 4.56, 5.2], [5.8, 4.28, 0.81], [10.46, 9.84, 7.58], [3.43, 1.42, 2.74], [6.37, 3.63, 8.73], [5.97, 9.55, 0.96], [6.4, 4.29, 6.31], [5.69, 10.18, 3.36], [4.56, 6.67, 6.33], [1.22, 8.66, 10.39], [8.0, 6.69, 6.65]], "Sn": [[4.05, 0.27, 7.54], [2.35, 4.81, 4.73], [4.82, 5.86, 10.51], [1.86, 1.95, 1.55], [0.91, 8.48, 4.39], [9.98, 5.99, 6.66], [3.85, 8.22, 5.02], [9.63, 2.93, 8.62], [7.85, 3.17, 5.36], [6.64, 2.71, 10.41], [1.22, 6.61, 9.91], [6.37, 8.37, 2.48], [5.48, 5.49, 4.93], [2.52, 3.26, 9.55], [10.34, 3.71, 3.51]], "Zn": [[0.9, 0.58, 8.83], [6.09, 0.26, 5.2], [9.89, 0.52, 3.18], [7.08, 1.28, 2.84], [9.99, 4.49, 0.64], [2.46, 0.59, 4.27], [3.09, 5.75, 7.45], [9.27, 8.7, 8.73], [2.02, 2.58, 6.43], [9.52, 7.92, 1.28], [5.07, 3.14, 7.35], [9.68, 0.25, 6.11], [7.15, 5.35, 8.04], [3.23, 9.04, 9.84], [7.97, 8.46, 6.13], [4.52, 3.25, 2.26], [8.76, 6.3, 3.85], [5.55, 8.04, 7.72], [6.59, 9.42, 9.85], [2.09, 6.45, 2.25], [7.13, 5.2, 1.95], [7.4, 0.53, 7.74]]}}, "density": {"method": "The volume that VASP's r²SCAN+rVV10 gave after the learned potential's quench.", "known_error": "It was 4% from the measured density (root mean square) in 45 oxide glasses and dense films.", "g_per_cm3": 6.11}, "thermal_conductivity": {"method": "Calculated by the harmonic theory of Allen and Feldman, in r²SCAN+rVV10 without spin, by our plane-wave PAW DFT code. That relaxed the cell's atoms again at its volume, to 0.003 eV/Å, and found its force constants by perturbation theory, at 500 eV and Γ. They were interpolated to 4×4×4 wavevectors, with the long-ranged forces of the Born charges. A mode's diffusivity sums its couplings to the others by the heat flux, and we gave that sum's delta function a Gaussian's standard deviation of 0.99 meV, which is four spacings of the lower half of the modes. The modes have Bose–Einstein statistics, and the structure is frozen at every temperature. Anharmonicity, the long free paths of sound waves, any electrons' heat and a film's interfaces are left out.", "known_error": "It usually reads low, and it failed its check on films. For about 55 bulk oxide glasses at room temperature, it gave a median 0.8 of the measured value, and 0.65 to 1.1 for eight in ten. About a quarter of those were measured as diffusivities, which we multiplied by our own heat capacities. For 19 oxide and nitride films the median was 0.8 too, but that range was 0.5 to 1.6, and it predicted the changes between one laboratory's films no better than assuming none. In–Zn and In–Ga–Zn oxides read 0.45 to 0.75, and no oxide of Hf or Zr could be checked. Other temperatures are nearly unchecked, and the cold values can be much lower still, as Si₃N₄'s was at 100 K.", "cautions": ["Some of these results are doubtful; see the notes after them."], "at_300_k_w_per_m_k": 0.854, "along_x_y_and_z_at_300_k_w_per_m_k": [0.842, 0.849, 0.871], "by_temperature_w_per_m_k": {"100 K": 0.484, "150 K": 0.635, "200 K": 0.737, "250 K": 0.806, "300 K": 0.854, "400 K": 0.912, "500 K": 0.943, "600 K": 0.962}, "notes_on_the_results": {"cautions": ["In this cell, the Bragg reflections are near or over our limit for a glass, so there may be some crystalline order."]}}, "dielectric_response": {"method": "Perturbation theory in r²SCAN+rVV10 by our DFT code, on a shifted 2×2×2 mesh, with the ions' part from the harmonic modes at Γ. One soft mode can dominate that part in a cell.", "known_error": "These weren't themselves checked against measurements. In 356 oxide cells both constants were a median 2% above those of a method in VASP, whose static constant erred by about 25% against measured oxides. That one was 1.6 to 1.8 times too high for five of nine films with much La or Zr, and only 0.4 to 0.6 of the four highest measured constants, those of Nb₂O₅, SrTa₂O₆, LaLuO₃ and a bismuth borate.", "electronic_dielectric_constant": 4.25, "static_dielectric_constant": 15.5, "mean_born_charges_e": {"Ga": 3.02, "O": -2.07, "Sn": 3.96, "Zn": 2.2}}, "notes_on_the_results": {"remarks": ["1 of the 6 melts showed Bragg peaks at first, and ended amorphous only when cooled again, faster."]}, "run_times": ["r²SCAN+rVV10 relaxation, perturbation theory with a field and Allen–Feldman sums in our DFT code (99 atoms): 684 s on 16 vCPUs (AMD EPYC)."]}